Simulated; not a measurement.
{"formula": "Sc3RhGa5", "space_group": "Amm2", "property": "relaxed structure and formation energy", "method": {"name": "r²SCAN", "program": "dft", "known_error": "On alloys and other crystals with few anions or none in our tests, it missed measured formation enthalpies by 0.05 eV per atom and volumes by 1.5% on average. Its competing phases and elements may have used any of our builds. Put on one zero, their energies agreed within 0.13 meV per atom in nine of ten, but about one magnetic run in fifty ended in another state."}, "notes": ["A learned potential took the relaxation's first steps, and DFT finished it. No distortion of lower symmetry was looked for, except any that an order of spins or orbitals brings, so the crystal may be unstable against one.", "The hull is built from a list of measured and predicted phases of these elements, in the same method. Most of those were relaxed by a learned potential and then loosely by DFT, which in a few left the potential's cell as it was.", "In our tests the cohesive energies of 22 transition metals missed by 0.4 eV per atom on average, and a compound carries its elements' errors in proportion.", "The states at the Fermi level are averaged over about 0.1 eV.", "A label such as Sc1 counts that element's sites, in the structure's order.", "The formation energy is relative to hcp Sc (ferromagnetic in r²SCAN, unlike the real metal; the moments lower that metal by about 40 meV per Sc atom), fcc Rh and α-Ga."], "structure": {"cell": {"a": 4.126, "b": 11.819, "c": 6.423}, "sites": [["Sc", "2a", 0, 0, 0], ["Sc", "4d", 0, 0.2139, 0.3352], ["Rh", "2b", 0.5, 0, 0.3143], ["Ga", "2a", 0, 0, 0.5331], ["Ga", "4e", 0.5, 0.1307, 0.65], ["Ga", "4e", 0.5, 0.1587, 0.0497]], "relaxed_in": "r²SCAN", "before_relaxation": {"source": "a guess, made by putting other elements into another crystal's structure, and relaxing or resizing it with learned potentials", "space_group": "Amm2", "cell": {"a": 4.137, "b": 11.841, "c": 6.41}, "sites": [["Sc", "2a", 0, 0, 0], ["Sc", "4d", 0, 0.2142, 0.3254], ["Rh", "2b", 0.5, 0, 0.3045], ["Ga", "2a", 0, 0, 0.5258], ["Ga", "4e", 0.5, 0.1309, 0.6352], ["Ga", "4e", 0.5, 0.1579, 0.0378]]}}, "values": {"formation_energy_eV_per_atom": -0.749, "energy_above_hull_meV_per_atom": 63, "cohesive_energy_eV_per_atom": 4.27, "band_gap_eV": 0.0, "states_at_fermi_level_per_eV_per_atom": 0.35, "unenhanced_sommerfeld_coefficient_mJ_per_K2_per_mol_of_atoms": 0.83, "density_g_per_cm3": 6.22, "volume_Å3_per_atom": 17.4, "magnetic_order": "none", "dimensions_of_bonding": 3, "is_polar": true, "nearest_neighbours_Å": {"Rh–Ga": 2.5, "Ga–Ga": 2.57, "Sc–Ga": 2.81}, "neighbours": {"Sc1": "10 Ga (4 at 2.81, 1 at 3.00 and 5 at 3.42 Å), 2 Rh at 2.89 Å and 4 Sc (2 at 3.32 and 2 at 3.54 Å)", "Sc2": "9 Ga at 2.83 to 3.05 Å, 2 Rh at 3.27 Å and 4 Sc (3 at 3.32 and 1 at 3.54 Å)", "Rh": "6 Ga (2 at 2.50, 2 at 2.53 and 2 at 2.65 Å) and 6 Sc (2 at 2.89 and 4 at 3.27 Å)", "Ga1": "2 Rh at 2.50 Å, 4 Ga at 2.68 Å and 3 Sc (2 at 2.83 and 1 at 3.00 Å)", "Ga2": "5 Ga (4 at 2.57 to 2.68 and 1 at 3.09 Å), 1 Rh at 2.65 Å and 6 Sc (2 at 3.01, 2 at 3.05 and 2 at 3.42 Å)", "Ga3": "1 Rh at 2.53 Å, 2 Ga at 2.57 and 2.59 Å and 6 Sc (2 at 2.81, 2 at 2.84 and 2 at 2.90 Å)"}, "lowest_mixture_of_other_formulas": [{"formula": "Sc2RhGa3", "space_group": "P6_3/mmc", "share_of_atoms": 0.667, "formation_energy_eV_per_atom": -0.812, "structure_is_from": "OQMD"}, {"formula": "ScGa2", "space_group": "Imma", "share_of_atoms": 0.333, "formation_energy_eV_per_atom": -0.624, "structure_is_from": "the Materials Project"}], "energy_above_that_mixture_meV_per_atom": 0}, "notes_on_the_results": {"notes": ["The crystal lies 63 meV per atom above another structure of this formula, one built by analogy with a form of Lu₃CoGa₅, in space group P-62m. That structure has a formation energy of −0.812 eV per atom and 17.3 Å³ per atom, and is listed with 9 atoms in its primitive cell. On its own mesh of k-points, that structure's gap is zero in r²SCAN.", "The relaxed crystal is itself among the listed phases, one built by analogy with a form of Sc₃CoGa₅.", "No lower state came from starting with parallel spins."]}, "run_times": {"relaxation_and_ground_state": ["The learned potential PET-MAD, first guess at the structure, which DFT may not use (9 atoms): 12 s on 4 vCPUs (AMD EPYC).", "r²SCAN single point, 5 runs (9 atoms): from 11 s (192 k-points, light settings) to 38 s (576 k-points) on 4 vCPUs (Intel Xeon), summing to 1.8 min.", "r²SCAN relaxation (9 atoms, 240 k-points, 6 steps): 28 s on 16 vCPUs (Intel Xeon).", "r²SCAN single point with band energies (9 atoms, 288 k-points, bands at 237 k-points): 17 s on 16 vCPUs (Intel Xeon).", "Together these used 20 vCPU-minutes."]}}